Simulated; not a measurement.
{"formula": "KCdPO4", "space_group": "Cmcm", "property": "band gap", "method": {"name": "HSE06, without phonons or spin–orbit coupling, but for the values that name the coupling", "program": "dft", "known_error": "In our tests on crystals other than halides to which it gave 4 to 6 eV, HSE06 missed 14 measured band gaps by 0.4 eV on average, nearly always too narrow, and 28 edges of absorption by as much, either way."}, "notes": ["Coordinates of k are in the reciprocal axes of the conventional cell."], "caution": "The crystal's structure or ground state is in some doubt; see the notes after the results.", "structure": {"cell": {"a": 5.553, "b": 9.159, "c": 7.375}, "sites": [["K", "4c", 0, 0.3219, 0.25], ["Cd", "4a", 0, 0, 0], ["P", "4c", 0, 0.6726, 0.25], ["O", "8f", 0, 0.2297, 0.5814], ["O", "8g", 0.2283, 0.5729, 0.25]], "relaxed_in": "r²SCAN", "starting_structure": "a calculated one, made by putting other elements into a structure from the Materials Project or the Crystallography Open Database and relaxing it with the learned potential PET-OMat"}, "values": {"band_gap_eV": 4.37, "gap_type": "indirect", "valence_top_at": "zone-boundary point k = (0.5, 0.5, 0)", "conduction_bottom_at": "Γ", "least_direct_gap_eV": 4.76, "least_direct_gap_at": "Γ", "band_gap_with_spin_orbit_eV": 4.37}, "ground_state": {"method": "r²SCAN", "program": "dft", "energy_above_hull_meV_per_atom": 25, "band_gap_eV": 3.22, "magnetic_order": "none"}, "notes_on_the_results": {"notes": ["Spin–orbit coupling doesn't change the gap in r²SCAN on this structure, and so is taken not to change HSE06's.", "The remaining notes are on the crystal's structure and ground state.", "The crystal lies 25 meV per atom above another structure of this formula, one built by analogy with a form of KMnPO₄, in space group P-1."]}, "run_times": {"this_property": ["HSE06 single point with band energies (14 atoms, 36 k-points, bands at 4 k-points): 18 s on 16 vCPUs (Intel Xeon).", "r²SCAN+SOC single point with band energies (14 atoms, 48 k-points, with a search for the band edges over many further k-points): 16 s on 16 vCPUs (Intel Xeon).", "Together these used 9.1 vCPU-minutes.", "Of these, the runs added for a study of the band edges with spin–orbit coupling (methods run: r²SCAN+SOC) used 4.3 vCPU-minutes.", "A calculation may also rest on runs that weren't added for it."]}}